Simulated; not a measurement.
{"formula": "Cu2SnSe2S", "space_group": "Cmc2_1", "property": "orbital make-up of the electronic states", "method": {"name": "r²SCAN, with Löwdin's projections of the states", "program": "our DFT code", "known_error": "In our tests on 61 crystals, our DFT code and VASP agreed within 0.05 eV on a centre and 1 point on a share nine times in ten, but another choice of orbitals often changes a share by 10 to 60% of itself, and typically moves a centre by 0.1 eV, or by 0.3 for an early metal's d and 0.7 for a metal's p."}, "notes": ["Our DFT code projects the states on free atoms' orbitals, made orthogonal by Löwdin's method, and our own script averages over energy, so counts and shares are approximate.", "A shell's centre is the mean energy of the middle 80% of its filled states, over all its element's atoms, and its marks are the means around their 10% and 90% points. Its count includes its share of the bonds, so a formally empty shell has one too.", "Energies are from the Fermi level, and states are counted down to −12 eV, or −17 for Sn 5s, Sn 5p, Se 4p and S 3p. A shell may have gaps between its marks, so its centre is a mean and needn't be a level. Weight in a distant band can pull a mark far out, and the centre too.", "Densities of states are of both spins, and are converged to about 5%, except beside narrow peaks and in dips. Those at the Fermi level are averaged over about 0.1 eV, so beside a steep edge they take in its tail.", "The rest of the states lies in shells that aren't named, such as most elements' outer s, or in no orbital, as between the atoms. Most metals' empty p shells aren't projected on, so their neighbours' counts and shares take in part of that weight.", "These states are calculated without spin–orbit coupling, which would split Se 4p and Sn 5p.", "The remaining notes are on the crystal's structure and ground state.", "r²SCAN puts Cu's and Ag's filled d levels too high, so such a compound's gap is typically 0.6 to 1.1 eV too narrow, and can close."], "values": {"filled_shells": {"Cu 3d": {"electrons_per_atom": 9.7, "centre_eV": -2.18, "lower_mark_eV": -4.0, "upper_mark_eV": -1.1}, "Sn 5s": {"electrons_per_atom": 1.4, "centre_eV": -8.67, "lower_mark_eV": -14.7, "upper_mark_eV": -3.6}, "Sn 5p": {"electrons_per_atom": 2.0, "centre_eV": null, "lower_mark_eV": null, "upper_mark_eV": -1.6}, "Se 4p": {"electrons_per_atom": 4.7, "centre_eV": -3.76, "lower_mark_eV": -5.9, "upper_mark_eV": -0.9}, "S 3p": {"electrons_per_atom": 4.7, "centre_eV": -4.87, "lower_mark_eV": -7.2, "upper_mark_eV": -1.8}}, "states_at_the_fermi_level_per_eV_per_atom": 0.006, "mean_states_per_eV_per_atom_in_ranges_from_the_fermi_level": {"−1.5 to 0 eV": 0.73, "−0.3 to 0 eV": 0.2, "0 to 0.3 eV": 0.002, "0 to 1.5 eV": 0.22}, "shares_at_the_fermi_level_percent": {"Cu 3d": 41, "Se 4p": 41, "S 3p": 11, "Sn 5p": 2, "Sn 5s": 1, "the rest": 3}, "states_at_the_fermi_level_per_eV_per_atom_of_its_element": {"Cu 3d": 0.007, "Sn 5s": 0.0, "Sn 5p": 0.001, "Se 4p": 0.007, "S 3p": 0.004}}, "structure": {"cell": {"a": 11.882, "b": 6.837, "c": 6.547}, "sites": [["Cu", "8b", 0.159, 0.1734, 0], ["Sn", "4a", 0, 0.3231, 0.5046], ["Se", "8b", 0.1769, 0.1563, 0.6335], ["S", "4a", 0, 0.3218, 0.115]], "relaxed_in": "r²SCAN", "starting_structure": "a calculated one from the Alexandria database"}, "ground_state": {"method": "r²SCAN", "program": "our DFT code", "energy_above_hull_meV_per_atom": 40, "magnetic_order": "none"}, "notes_on_the_results": {"notes": ["Part of Sn 5p lies far down, among the s bands, which pull its lower mark down to −14.3 eV, and can pull its centre too, which comes out at −6.17 eV, so neither is given as a value.", "Within 1.5 eV of the Fermi level the density of states, per eV and atom and averaged over about 0.1 eV, is highest (1.45) at the lower end of that range. Within 1.5 eV of the Fermi level it is lowest (0.000) at the upper end of that range."]}, "run_times": {"this_property": ["Our DFT code, r²SCAN single point with density of states (12 atoms, 6×6×6 k-mesh, 1,210-point k-mesh for the density of states): 56 s on 16 vCPUs (AMD EPYC)."]}}